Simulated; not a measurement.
{"formula": "Sr2P6O17", "space_group": "P2_1", "property": "point defect", "of": {"defect": "interstitial Li"}, "method": {"name": "r²SCAN supercell at one k-point, searched from several starting structures in PBEsol, corrected for its size, and set against HSE06's band edges", "program": "VASP 6.6.1, with our DFT code for the band edges and the permittivity, and pydefect 0.10.1 for the correction"}, "notes": ["Charges from +1 to −1 were calculated, in a supercell of 100 atoms whose images lie 8.7 Å apart. There, at one mean-value k-point, away from Γ, VASP relaxed seven defect structures with PBEsol, and then, with r²SCAN, the best at each charge that the defect held. A relaxation stops, often at its first step in the second functional, once it is predicted to gain under 4 meV more in the first or 8 meV in the second, and that gain is counted. One that runs out of steps may have up to 50 meV left. The size correction (after Kumagai and Oba) uses a static permittivity of 5.6 to 7.1 by axis.", "Only its likeliest places were calculated, so a lower one may have been missed. Only the nearest neighbours are listed, so longer bonds may be left out. HSE06 often makes so wide a gap too narrow, by a few tenths of an eV or, in the widest, by over 2 eV, so levels may lie further from one edge or both than is given, and one just inside the true gap may be missed. The edges' error also passes into the formation energies of charged states, and of those with a shallow or localised carrier.", "The remaining notes are on the crystal's structure and ground state.", "The gap in r²SCAN is typically 20 to 30% too narrow, by our tests."], "caution": "Some of these results are doubtful; see the notes after them.", "values": {"host_band_gap_eV": 7.49, "stable_charges": [1], "further_charges_may_be_stable": true, "transition_levels": [], "formation_energy_with_fermi_level_at_valence_band_top_eV": {"+1": -2.44}, "formation_energy_with_fermi_level_in_mid_gap_eV": 1.31, "growth_for_these_energies": {"favours_the_defect": "most", "chemical_potentials_from_elements_at_0_K_eV": {"Li": -3.29}, "in_equilibrium_with": ["elemental P", "solid SrP₂O₆ from the Materials Project", "solid LiSrP₃O₉"]}}, "structure": {"cell": {"a": 7.189, "b": 13.318, "c": 7.204, "beta": 105.33}, "sites": [["Sr", "2a", 0.19, 0, 0.3784], ["Sr", "2a", 0.2155, 0.7143, 0.6716], ["P", "2a", 0.0134, 0.7799, 0.1016], ["P", "2a", 0.2425, 0.4595, 0.0228], ["P", "2a", 0.2592, 0.4911, 0.4466], ["P", "2a", 0.318, 0.2695, 0.4985], ["P", "2a", 0.3243, 0.9666, 0.8817], ["P", "2a", 0.34, 0.1811, 0.8839], ["O", "2a", 0.079, 0.8212, 0.3], ["O", "2a", 0.0946, 0.552, 0.4727], ["O", "2a", 0.1238, 0.1846, 0.8908], ["O", "2a", 0.1443, 0.5239, 0.8617], ["O", "2a", 0.1464, 0.7505, 0.9882], ["O", "2a", 0.1521, 0.3537, 0.031], ["O", "2a", 0.1693, 0.1924, 0.4134], ["O", "2a", 0.2064, 0.3754, 0.4618], ["O", "2a", 0.2269, 0.979, 0.0359], ["O", "2a", 0.2553, 0.5065, 0.2223], ["O", "2a", 0.2469, 0.9033, 0.7091], ["O", "2a", 0.3517, 0.076, 0.7856], ["O", "2a", 0.3634, 0.2614, 0.7338], ["O", "2a", 0.4564, 0.5155, 0.5623], ["O", "2a", 0.455, 0.435, 0.0198], ["O", "2a", 0.479, 0.1921, 0.0709], ["O", "2a", 0.4942, 0.7748, 0.5459]], "relaxed_in": "r²SCAN", "starting_structure": "a measured one from the Crystallography Open Database"}, "ground_state": {"method": "r²SCAN", "program": "our DFT code", "energy_above_hull_meV_per_atom": 0, "magnetic_order": "none"}, "notes_on_the_results": {"notes": ["Aligned by the mean electrostatic potential, HSE06's valence-band top lies 0.85 eV below r²SCAN's, and its conduction-band bottom 0.37 eV above r²SCAN's, whose gap is 6.26 eV with the supercell's settings. Unless it is said below, a deep level stays put while those edges move, so its depth changes by that edge's shift.", "At a charge of +1, it has 6 O at 2.10 to 2.49 Å. At a charge of −1, it has 4 O at 1.78 to 1.95 Å, and 3 O atoms have moved 0.8 to 1.0 Å off their sites.", "From its element at 0 K, whatever else that would form, it costs 3.29 eV less.", "At a charge of +1 at least one starting structure didn't settle, or rearranged the whole cell, and is left out. At a charge of −1 the defect has more electrons than its kind usually holds. The extra electrons may be trapped on the host's atoms beside it, and no run shows whether they would be lower if trapped far away.", "A charge more negative than 0 would be unusual for this defect, and isn't counted. Whether a charge more negative than +1 is stable isn't known, since that turns on an energy that this method can't give.", "These numbers aren't settled, and are only for information. With the Fermi level at the valence-band top, the formation energy came out at 3.61 eV at a charge of 0 and 7.33 eV at −1. Counted from the valence-band top, the runs put the level (+1/−1) at 4.88 eV.", "O₂ is taken as no richer than at 1000 K and 1 bar, and all else is at 0 K. With the Fermi level less than 2.44 eV above the valence-band top its energy is below zero, so it would form until it had pushed the Fermi level back."], "on_the_method": {"known_error": "This sort of defect wasn't checked systematically, but donors' levels deeper than 0.1 eV were 0.4 eV from measured ones on average, and anion vacancies' 0.6 eV; formation energies were 0.5 eV off for Schottky and Frenkel pairs, nearly all in halides, and a like calculation of neutral oxygen vacancies was 0.8 eV off."}}, "run_times": {"this_property": ["Our DFT code, r²SCAN single point (50 atoms, 20 k-points): 15 s on 16 vCPUs (AMD EPYC).", "Our DFT code, HSE06 single point with band energies (50 atoms, 12 k-points, bands at 1 k-point): 4.1 min on 32 vCPUs (AMD EPYC).", "Our DFT code, r²SCAN single point with band energies (50 atoms, 32 k-points, bands at 4 k-points): 25 s on 16 vCPUs (AMD EPYC).", "Our DFT code, r²SCAN DFPT Γ-point phonons, permittivity and Born charges with their ground state (50 atoms, 20 k-points, further k-points of its own for the field's response): 7.2 min on 16 vCPUs (AMD EPYC).", "pydefect, finite-size charge corrections, 6 runs: 2 to 3 s each on 4 vCPUs (AMD EPYC), summing to 15 s.", "Its runs, timed or not, include those on the perfect crystal, and any on an element, but not those behind its hull of competing phases."]}}